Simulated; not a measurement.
{"title": "Electromigration barriers: the Lu vacancy on LuSi(001)", "crystal": {"formula": "LuSi", "structure": "CrB type", "space group": "Cmcm (63)", "r²SCAN conventional cell's edges in Å, and its angles": [4.135, 10.232, 3.748, 90.0, 90.0, 90.0]}, "face": "An ideal cut, bare and relaxed, with no search for a reconstruction or segregation. It has Lu and Si outermost.", "method": "Plane-wave PAW DFT, in a periodic slab of 60 atoms, 9.5 Å thick, with its lowest layers held, about 15 Å of vacuum and a dipole correction, at the perfect crystal's lattice at 0 K, with no spin–orbit coupling or zero-point energy. The learned potential PET-MAD proposed the starting structures, and gives none of the values. Structures and vibrations are r²SCAN's, without spin, with 0.25 eV of Gaussian smearing and k-points about 0.20 Å⁻¹ apart. Energies are single points on an interpolated mesh that is twice as fine, extrapolated from 0.15 eV of smearing to none, each with a search for lower electronic and magnetic states at 0.31 Å⁻¹. PBEsol and RPBE take those structures, scaled to their own volumes of the crystal. The smooth cutoff's middle is 360 eV in r²SCAN and 360 eV in the others.", "lab_check": "This method missed its lab check. The main method differed from 11 measured barriers of a metal's own adatom, on faces of Al, Cu, Ir, Rh and W, by 22% on average (9 too high), and gave no value for 1 more. Our limit for passing is 20%. Vacancies, formation energies and compounds' faces are unchecked.", "our_tests": "In r²SCAN, on pure metals, larger slabs moved 47 defects' easiest barriers on average by 5% of their mean size (0.29 eV at most, and 8 by over 10%), their formation energies by 10% (0.22 eV, and 22), and 39 activation energies by 4% (0.28 eV, and 7). Denser k-points moved barriers and activation energies by under 1% on average, and δD's prefactor by up to twofold. Compounds' faces weren't tested so. A search can miss a lower form or route. ", "about": "As this defect travels it carries 1 Lu atom the other way. A migration barrier is the highest saddle of the lowest route found on which the defect advances without end, over the lowest form that has the same atoms, which needn't lie on that route. How much it carries depends on its number too, so the activation energy adds its formation energy, with atoms taken from or given to the bulk. That is an effective energy at 300 °C, with the chemical potentials that the bulk's single defects set at the exact composition. δD is its number per area in equilibrium, with its vibrations' entropy, times its diffusion coefficient and an atom's volume, on a terrace with no steps or thermal expansion. Neither δD nor the activation energy is given where it forms for under 0.15 eV in this slab, since a face with so cheap a defect wouldn't stay as it was cut. Rates are from classical harmonic transition-state theory, with the forms in equilibrium with each other, and are poor for barriers under about 0.15 eV. All methods use r²SCAN's vibrations of all the free atoms, in which any mode under 0.4 THz counts as that, but for a saddle's unstable one. Diffusion is that of a walk on the listed hops. A hop with no prefactor of its own takes that of r²SCAN's limiting one, and a form with no vibrations of its own takes the entropy of r²SCAN's lowest. The walk's count of parallel paths can be threefold off. The temperatures stand for a working chip, an accelerated test and the hottest step in making its wiring, at zero pressure. The current's force isn't calculated here. Lengths are in Å, volumes in Å³, charges in e and moments in μB. Bader charges are rough, and are left out where the program found their basins unstable.", "search": {"about": "The potential tried hops of near atoms of either element into an empty site, and of two in a chain where one alone fell back. The defect had to stay within about 5 Å across, with at most three further misplaced atoms or empty sites, and no deeper than 1.6 Å. That width left out its displaced neighbours. A second search, from another seed, went on from the first. It sought no saddle over 7 eV. r²SCAN screened the likely hops by single points, and refined the lowest routes by climbing-image elastic bands.", "on the potential": {"forms": 13, "elastic bands": 54}, "in r²SCAN": {"single points": 8, "relaxations": 2, "elastic bands": 2}}, "supercell": [[10.3378, 5.1158, 0.0], [0.0, 10.2317, 0.0], [0.0, 0.0, 24.0]], "top layers of the clean face, in r²SCAN": {"Si": {"mean Bader charge": -1.44}, "Lu": {"mean Bader charge": 1.53}}, "forms, with energies over each method's lowest": [{"form": 1, "energy, eV": {"r²SCAN": 0.0, "PBEsol": 0.0, "RPBE": 0.0}, "in r²SCAN": {"parts": [{"part": "Lu vacancy", "site's depth under the top": 0.1, "neighbours": {"Si": "2 at 2.83, 2 at 3.10, 1 at 3.30", "Lu": "1 at 3.26, 2 at 3.50"}, "neighbours in the perfect cell": {"Si": "2 at 2.85, 2 at 2.90, 1 at 3.08", "Lu": "1 at 3.38, 2 at 3.58"}, "neighbours' mean Bader charges": {"Si": -1.24, "Lu": 1.55}}], "structure": {"elements, in order": "Si10Lu10Si20Lu19", "positions": [[2.0676, 11.0367, 6.5], [4.1351, 4.3109, 8.3742], [4.1351, 5.9208, 6.5], [6.2027, 9.4267, 8.3742], [6.2027, 11.0367, 6.5], [8.2702, 4.3109, 8.3742], [8.2702, 5.9208, 6.5], [0.0, 4.3109, 8.3742], [0.0, 5.9208, 6.5], [2.0676, 9.4267, 8.3742], [2.0676, 3.6795, 6.5], [4.1351, 11.668, 8.3742], [4.1351, 8.7953, 6.5], [6.2027, 6.5521, 8.3742], [6.2027, 3.6795, 6.5], [8.2702, 11.668, 8.3742], [8.2702, 8.7953, 6.5], [0.0, 1.4363, 8.3742], [0.0, 8.7953, 6.5], [2.0676, 6.5521, 8.3742], [2.0713, 11.0343, 10.3116], [4.1351, 4.339, 12.1938], [2.078, 10.9344, 14.1367], [4.135, 4.7182, 16.0526], [4.1351, 5.9354, 10.2978], [6.2044, 9.446, 12.1876], [4.1351, 5.9668, 14.0478], [6.3492, 9.4842, 16.0174], [6.1989, 11.0342, 10.3116], [8.2392, 4.2941, 12.1707], [6.1922, 10.9343, 14.1367], [8.2428, 4.4466, 16.0258], [8.2702, 5.9157, 10.3077], [0.0309, 4.2942, 12.1707], [8.26, 5.8413, 14.0787], [0.0276, 4.447, 16.0258], [0.0, 5.9157, 10.3077], [2.0659, 9.4461, 12.1875], [0.0102, 5.8414, 14.0787], [1.9208, 9.4846, 16.0175], [2.0777, 3.6745, 10.284], [4.1351, 11.6731, 12.1721], [2.1295, 3.6729, 14.1642], [4.1351, 8.8, 10.2812], [6.1986, 6.5566, 12.1582], [4.135, 8.8843, 14.21], [6.2389, 6.5617, 15.9531], [6.1925, 3.6745, 10.2839], [8.2559, 11.6589, 12.1959], [6.1407, 3.6729, 14.1642], [8.2987, 11.556, 15.965], [8.2722, 8.7896, 10.2986], [0.0143, 1.4272, 12.1959], [8.3189, 8.7449, 14.0429], [-0.0286, 1.3245, 15.9649], [-0.002, 8.7896, 10.2985], [2.0716, 6.5567, 12.1583], [-0.0487, 8.7449, 14.0427], [2.0315, 6.562, 15.9529]]}}}, {"form": 2, "energy, eV": {"r²SCAN": 1.66, "PBEsol": 1.58, "RPBE": 1.52}, "in r²SCAN": {"parts": [{"part": "Lu vacancy", "site's depth under the top": 0.1}, {"part": "Lu vacancy", "site's depth under the top": 0.1}, {"part": "Lu adatom", "height over the top": 0.49, "straight beneath": "no atom", "neighbours": {"Si": "1 at 2.80, 1 at 2.89, 2 at 3.02", "Lu": "1 at 3.03"}}], "the parts' distances from each other": [4.14, 2.3, 2.3]}}], "hops, with energies likewise": [{"hop": 1, "from form": 1, "to form": 2, "moves": ["Lu goes 2.36 Å, from Lu's site to off the sites"], "saddle, eV": {"r²SCAN": 1.74, "PBEsol": 1.66, "RPBE": 1.59}, "r²SCAN Vineyard prefactor from form 1, THz": 8.6}, {"hop": 2, "from form": 1, "to form": 1, "moves": ["Lu goes 5.55 Å, from Lu's site to Lu's site"], "saddle, eV": {"r²SCAN": 2.96, "PBEsol": 2.92, "RPBE": 2.61}, "r²SCAN Vineyard prefactor from form 1, THz": 11.0}], "directions": {"along [100]": {"the hops in one period of r²SCAN's route, each in some orientation and sense": [1, 1], "limiting hop": {"r²SCAN": 1, "PBEsol": 1, "RPBE": 1}, "migration barrier, eV": {"r²SCAN": 1.74, "PBEsol": 1.66, "RPBE": 1.59, "spread": "0.15 eV, or 9% of their mean size"}, "activation energy, with its formation, eV": {"r²SCAN": 2.79, "PBEsol": 2.72, "RPBE": 2.44, "spread": "0.34 eV, or 13% of their mean size"}, "rates": {"r²SCAN unstable mode, i THz": 1.3, "r²SCAN Vineyard prefactor from form 1, in the fixed cell, THz": 8.6, "log10 of the passages over one such saddle each way, per second, over the number of defects in the lowest form": {"100 °C": {"r²SCAN": -10.6, "PBEsol": -9.5, "RPBE": -8.6, "spread": 2.0}, "300 °C": {"r²SCAN": -2.4, "PBEsol": -1.7, "RPBE": -1.1, "spread": 1.3}, "400 °C": {"r²SCAN": -0.1, "PBEsol": 0.5, "RPBE": 1.0, "spread": 1.1}}}, "log10 of the defect's own diffusion coefficient at 300 °C, in cm²/s": {"r²SCAN": -17.5, "PBEsol": -16.7, "RPBE": -16.1}, "log10 of δD, in cm³/s": {"100 °C": {"r²SCAN": -47.4, "PBEsol": -46.8, "RPBE": -42.8, "spread": 4.6}, "300 °C": {"r²SCAN": -34.3, "PBEsol": -33.9, "RPBE": -31.3, "spread": 3.0}, "400 °C": {"r²SCAN": -30.7, "PBEsol": -30.3, "RPBE": -28.1, "spread": 2.6}}, "limiting saddle, in r²SCAN": {"moving atoms": [{"element": "Lu", "off the straight line": 0.1, "neighbours": {"Si": "1 at 2.75, 1 at 2.80, 1 at 2.91", "Lu": "1 at 3.10"}, "Bader charge": 1.47}], "structure": {"elements, in order": "Si10Lu10Si20Lu19", "positions": [[2.0676, 11.0367, 6.5], [4.1351, 4.3109, 8.3742], [4.1351, 5.9208, 6.5], [6.2027, 9.4267, 8.3742], [6.2027, 11.0367, 6.5], [8.2702, 4.3109, 8.3742], [8.2702, 5.9208, 6.5], [0.0, 4.3109, 8.3742], [0.0, 5.9208, 6.5], [2.0676, 9.4267, 8.3742], [2.0676, 3.6795, 6.5], [4.1351, 11.668, 8.3742], [4.1351, 8.7953, 6.5], [6.2027, 6.5521, 8.3742], [6.2027, 3.6795, 6.5], [8.2702, 11.668, 8.3742], [8.2702, 8.7953, 6.5], [0.0, 1.4363, 8.3742], [0.0, 8.7953, 6.5], [2.0676, 6.5521, 8.3742], [2.0621, 11.0256, 10.3086], [4.1195, 4.3366, 12.1488], [2.0657, 10.8908, 14.131], [4.2683, 4.5179, 16.0243], [4.1248, 5.9411, 10.2899], [6.2127, 9.4394, 12.2091], [4.1641, 5.9174, 14.0677], [6.2201, 9.5487, 16.0626], [6.2063, 11.027, 10.3153], [8.2784, 4.3287, 12.1494], [6.1517, 10.995, 14.1122], [8.2172, 4.5403, 16.0109], [8.2826, 5.9363, 10.2957], [0.0266, 4.305, 12.1997], [8.2637, 5.9254, 14.0593], [0.1515, 4.3517, 16.0477], [0.005, 5.9117, 10.3181], [2.0454, 9.4219, 12.1888], [0.0135, 5.7864, 14.1439], [1.9061, 9.4387, 16.0191], [2.0626, 3.6695, 10.2761], [4.1221, 11.6686, 12.1495], [2.1632, 3.6192, 14.1142], [4.1332, 8.8, 10.2962], [6.2038, 6.5788, 12.149], [4.1095, 8.862, 14.1892], [6.2141, 6.6152, 15.9164], [6.2017, 3.6813, 10.291], [8.2737, 11.6742, 12.1859], [6.1786, 3.7419, 13.9621], [6.8068, 12.2619, 16.4638], [8.2798, 8.7995, 10.3017], [0.0158, 1.4238, 12.1819], [8.3052, 8.8619, 14.1824], [-0.0146, 1.3446, 15.9619], [0.0028, 8.7835, 10.2806], [2.0616, 6.5378, 12.1856], [-0.0904, 8.7219, 14.0972], [2.125, 6.4364, 15.9894]]}}}, "across [100]": {"the hops in one period of r²SCAN's route, each in some orientation and sense": [2], "limiting hop": {"r²SCAN": 2, "PBEsol": 2, "RPBE": 2}, "migration barrier, eV": {"r²SCAN": 2.96, "PBEsol": 2.92, "RPBE": 2.61, "spread": "0.35 eV, or 12% of their mean size"}, "activation energy, with its formation, eV": {"r²SCAN": 4.0, "PBEsol": 3.98, "RPBE": 3.46, "spread": "0.54 eV, or 14% of their mean size"}, "rates": {"r²SCAN unstable mode, i THz": 1.2, "r²SCAN Vineyard prefactor from form 1, in the fixed cell, THz": 11.0, "log10 of the passages over one such saddle each way, per second, over the number of defects in the lowest form": {"100 °C": {"r²SCAN": -26.9, "PBEsol": -26.4, "RPBE": -22.2, "spread": 4.7}, "300 °C": {"r²SCAN": -13.0, "PBEsol": -12.6, "RPBE": -9.9, "spread": 3.1}, "400 °C": {"r²SCAN": -9.1, "PBEsol": -8.8, "RPBE": -6.5, "spread": 2.6}}}, "log10 of the defect's own diffusion coefficient at 300 °C, in cm²/s": {"r²SCAN": -27.3, "PBEsol": -26.9, "RPBE": -24.2}, "log10 of δD, in cm³/s": {"100 °C": {"r²SCAN": -63.0, "PBEsol": -62.9, "RPBE": -55.7, "spread": 7.3}, "300 °C": {"r²SCAN": -44.1, "PBEsol": -44.1, "RPBE": -39.4, "spread": 4.7}, "400 °C": {"r²SCAN": -38.9, "PBEsol": -38.9, "RPBE": -34.9, "spread": 4.0}}, "limiting saddle, in r²SCAN": {"moving atoms": [{"element": "Lu", "off the straight line": 1.69, "neighbours": {"Si": "1 at 2.64, 1 at 2.66", "Lu": "1 at 3.39"}, "Bader charge": 1.24}], "structure": {"elements, in order": "Si10Lu10Si20Lu19", "positions": [[2.0676, 11.0367, 6.5], [4.1351, 4.3109, 8.3742], [4.1351, 5.9208, 6.5], [6.2027, 9.4267, 8.3742], [6.2027, 11.0367, 6.5], [8.2702, 4.3109, 8.3742], [8.2702, 5.9208, 6.5], [0.0, 4.3109, 8.3742], [0.0, 5.9208, 6.5], [2.0676, 9.4267, 8.3742], [2.0676, 3.6795, 6.5], [4.1351, 11.668, 8.3742], [4.1351, 8.7953, 6.5], [6.2027, 6.5521, 8.3742], [6.2027, 3.6795, 6.5], [8.2702, 11.668, 8.3742], [8.2702, 8.7953, 6.5], [0.0, 1.4363, 8.3742], [0.0, 8.7953, 6.5], [2.0676, 6.5521, 8.3742], [2.0692, 11.0368, 10.3181], [4.1352, 4.3512, 12.207], [2.109, 10.9693, 14.1021], [4.0808, 4.7357, 16.0858], [4.1383, 5.9346, 10.2961], [6.2195, 9.4676, 12.1867], [4.1339, 5.9349, 14.0781], [6.3276, 9.708, 15.9868], [6.1994, 11.0561, 10.3039], [8.2384, 4.3224, 12.1797], [6.1715, 11.0743, 14.0611], [8.3875, 4.3929, 16.0154], [8.2672, 5.9181, 10.3095], [0.0111, 4.2885, 12.1731], [8.2312, 5.8219, 14.1126], [-0.0142, 4.4399, 16.0159], [0.0013, 5.9093, 10.3051], [2.0751, 9.4335, 12.1757], [-0.0044, 5.8427, 14.0587], [1.922, 9.4562, 15.9739], [2.075, 3.6739, 10.2927], [4.138, 11.6907, 12.157], [2.1024, 3.672, 14.1387], [4.1421, 8.8017, 10.2787], [6.1947, 6.5708, 12.1454], [4.1808, 8.8345, 14.1382], [4.1314, 9.5781, 17.4496], [6.1926, 3.6851, 10.278], [8.2643, 11.6717, 12.1661], [6.1463, 3.7913, 14.2672], [8.3396, 11.6776, 15.9182], [8.2703, 8.7907, 10.2855], [-0.0101, 1.4309, 12.2101], [8.2556, 8.7668, 14.0864], [-0.0294, 1.3493, 15.9248], [-0.0067, 8.7907, 10.2955], [2.0812, 6.5613, 12.1674], [-0.0083, 8.7386, 13.9865], [1.9936, 6.5134, 15.9481]]}}}}, "for reference, copper's vacancy on (111), calculated alike": {"migration barrier, eV": {"r²SCAN": 0.74, "PBEsol": 0.75, "RPBE": 0.63}, "activation energy, with its formation, eV": {"r²SCAN": 1.61, "PBEsol": 1.68, "RPBE": 1.35}}, "doubts": ["Some of these results are doubtful; see the notes after them."], "notes_on_the_results": {"doubts": ["In r²SCAN the Si adatom on (001) forms for under 0.15 eV, so in equilibrium this face wouldn't stay as it was cut."]}, "run_times": ["r²SCAN relaxation of the crystal, and its stresses in each functional, in the DFT code (4 atoms): 109 s on 16 vCPUs (AMD EPYC).", "r²SCAN relaxation of the clean face in the DFT code (12 atoms): 16 s on 16 vCPUs (AMD EPYC).", "r²SCAN relaxation, 3 runs (59 to 60 atoms): 8 to 13 s each on one H100.", "r²SCAN single point, with a search for lower electronic states, in the DFT code, 5 runs (59 to 60 atoms): 15 to 38 s each on one H100.", "PBEsol single point, with a search for lower electronic states, in the DFT code, 5 runs (59 to 60 atoms): 12 to 17 s each on one H100.", "RPBE single point, with a search for lower electronic states, in the DFT code, 5 runs (59 to 60 atoms): 13 to 22 s each on one H100.", "r²SCAN vibrations in the DFT code (60 atoms): 58 s on one H100.", "search for forms and paths on a learned potential, 2 runs (59 atoms): 241 to 383 s each on 16 vCPUs (Intel Xeon).", "r²SCAN single points on proposed structures in the DFT code, 2 runs (59 atoms): 15 to 19 s each on one H100.", "r²SCAN climbing-image elastic band in the DFT code, 2 runs (59 atoms): 23 to 32 s each on one H100.", "r²SCAN vibrations, for some of the atoms, in the DFT code, 8 runs (59 atoms): 77 to 107 s each on one H100."]}